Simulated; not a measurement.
{"formula": "LaBr2F", "space_group": "R3m", "property": "band gap", "method": {"name": "HSE06, without phonons or spin–orbit coupling, but for the values that name the coupling", "program": "dft"}, "notes": ["The change that spin–orbit coupling makes to the gap is from HSE06 made self-consistent with it.", "Coordinates of k are in the reciprocal axes of the conventional cell."], "values": {"band_gap_eV": 4.9, "gap_type": "indirect", "valence_top_at": "Γ", "conduction_bottom_at": "zone-boundary point k = (0, 0, 1.5)", "least_direct_gap_eV": 5.1, "least_direct_gap_at": "Γ", "band_gap_with_spin_orbit_eV": 4.78, "least_direct_gap_with_spin_orbit_eV": 4.98}, "structure": {"cell": {"a": 4.203, "c": 21.001}, "sites": [["La", "3a", 0, 0, 0], ["Br", "3a", 0, 0, 0.2398], ["Br", "3a", 0, 0, 0.4268], ["F", "3a", 0, 0, 0.6666]], "relaxed_in": "r²SCAN+rVV10", "starting_structure": "a calculated one from the Alexandria database"}, "ground_state": {"method": "r²SCAN+rVV10", "program": "dft", "energy_above_hull_meV_per_atom": 3, "band_gap_eV": 4.07, "magnetic_order": "none"}, "notes_on_the_results": {"notes": ["The remaining notes are on the crystal's structure and ground state.", "The crystal's relaxation began in space group Cm with 4 atoms in the primitive cell, and ended within 0.03 Å of the higher symmetry of space group R3m."], "on_the_method": {"known_error": "In our tests on ten ionic halides to which it gave 4 to 6 eV, HSE06 was 1.1 to 2.6 eV narrower than the measured band gap."}}, "run_times": {"this_property": ["HSE06 single point with band energies (4 atoms, 63 k-points, bands at 5 k-points): 11 s on 16 vCPUs (Intel Xeon).", "r²SCAN+SOC single point with band energies (4 atoms, 64 k-points, with a search for the band edges over many further k-points): 8 s on 16 vCPUs (Intel Xeon).", "HSE06+SOC single point with band energies (4 atoms, 63 k-points, bands at 2 k-points): 64 s on 16 vCPUs (Intel Xeon).", "r²SCAN single point, 2 runs (4 atoms): 9 s (96 k-points) and 19 s (375 k-points) on 4 vCPUs (Intel Xeon).", "r²SCAN single point with band energies, 2 runs (4 atoms, 96 k-points): 6 s (bands at 21 k-points) and 21 s (bands at 161 k-points) on 4 vCPUs (Intel Xeon).", "Together these used 26 vCPU-minutes."]}}